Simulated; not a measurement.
{"series": "Exchange of hydroxide, oxide or water for L, with a charge of 0, to give Cr(VI) with 2 × L, at a net charge of −1", "what_changes": "the ligand L", "about": "These values are gathered from the members' own records, and the series may have further members that aren't given here. A pair of members is compared in the methods that have both. The methods disagree on it if two put it in opposite orders, each by more than any stated margin, and it's otherwise too close to tell if one is within that margin. Signs are counted likewise. A percentage is null where the mean size is within the margin. Agreement between methods doesn't show that they're right.", "quantities": [{"quantity": "log₁₀ K of exchange, with 12 outer waters", "methods_and_checks": ["Single points in def2-TZVPD and SMD water, with any CCSD(T) in a local approximation (DLPNO) and near its basis limit, on B3LYP-D4's structures and vibrations of the lowest forms that a learned potential proposed, at 25 °C. Any CCSD(T) has ωB97M-V's outer waters. All methods share their arrangements, which scatter by about 6 kJ/mol a solute, so small differences between members may be chance. We found too few measured constants of this sort to check it. As a rough guide, this is the check of our binding constants. Against 553 binding constants that were measured, or follow from measured constants, ωB97M-V's values with 12 outer waters were 2.5 powers of ten off on average (50% of their mean size), with a mean error of +1.8.", "The local approximation can err more for a metal's oxo ions than for other species. On seven such reactions it was within 0.04 eV of canonical CCSD(T) for four, and off by 1.0, 2.2 and 2.3 powers of ten for the rest, the last being for HMnO₄'s pKa with no outer waters, which it puts at −2.0 against the canonical −4.3 (about 50% off)."], "members": [{"member": "fluoride, as HF", "note": "[CrO₃F]⁻ + HF ⇌ [CrO₂F₂(OH)]⁻. Its record lists a doubt.", "ωB97M-V": -12.1, "PBE0-D3(BJ)": -14.3, "r²SCAN-D4": -11.8, "CCSD(T)": -13.9}, {"member": "peroxide, as H₂O₂", "note": "[CrO₂(O₂)(OH)]⁻ + H₂O₂ ⇌ [CrO(O₂)₂(OH)]⁻ + H₂O. Its record lists a doubt.", "ωB97M-V": 5.2, "PBE0-D3(BJ)": 5.6, "r²SCAN-D4": 5.6, "CCSD(T)": 5.9}], "agreement": {"margin": 0.5, "all methods": {"on_each_member's_sign": {"agree": 2, "disagree": 0}, "on_each_pair's_order": {"agree": 1, "disagree": 0}}, "PBE0-D3(BJ) against ωB97M-V": {"on_each_member's_sign": {"agree": 2, "disagree": 0}, "on_each_pair's_order": {"agree": 1, "disagree": 0}, "mean_difference": -0.9, "mean_absolute_difference_as_percent_of_the_mean_size": 15.0, "mean_absolute_difference_in_changes_between_members_as_percent_of_their_mean_size": 15.0}, "r²SCAN-D4 against ωB97M-V": {"on_each_member's_sign": {"agree": 2, "disagree": 0}, "on_each_pair's_order": {"agree": 1, "disagree": 0}, "mean_difference": 0.35, "mean_absolute_difference_as_percent_of_the_mean_size": 4.0, "mean_absolute_difference_in_changes_between_members_as_percent_of_their_mean_size": 0.6}, "CCSD(T) against ωB97M-V": {"on_each_member's_sign": {"agree": 2, "disagree": 0}, "on_each_pair's_order": {"agree": 1, "disagree": 0}, "mean_difference": -0.55, "mean_absolute_difference_as_percent_of_the_mean_size": 14.5, "mean_absolute_difference_in_changes_between_members_as_percent_of_their_mean_size": 14.5}}}, {"quantity": "log₁₀ K of exchange, with no outer waters", "methods_and_checks": ["Single points in def2-TZVPD and SMD water, with any CCSD(T) in a local approximation (DLPNO) and near its basis limit, on B3LYP-D4's structures and vibrations of the lowest forms that a learned potential proposed, at 25 °C. Each species' form was chosen by ωB97M-V, allowing for outer waters, and so needn't be its lowest without them, or in another method. We found too few measured constants of this sort to check it. As a rough guide, this is the check of our binding constants. Against 553 binding constants that were measured, or follow from measured constants, ωB97M-V's values with no outer waters were 9.3 powers of ten off on average (185% of their mean size), with a mean error of +9.3.", "The local approximation can err more for a metal's oxo ions than for other species. On seven such reactions it was within 0.04 eV of canonical CCSD(T) for four, and off by 1.0, 2.2 and 2.3 powers of ten for the rest, the last being for HMnO₄'s pKa with no outer waters, which it puts at −2.0 against the canonical −4.3 (about 50% off)."], "members": [{"member": "fluoride, as HF", "note": "[CrO₃F]⁻ + HF ⇌ [CrO₂F₂(OH)]⁻. Its record lists a doubt.", "ωB97M-V": -11.5, "PBE0-D3(BJ)": -12.6, "r²SCAN-D4": -9.9, "LC-ωPBE-D3(BJ)": -11.8, "CCSD(T)": -13.3}, {"member": "peroxide, as H₂O₂", "note": "[CrO₂(O₂)(OH)]⁻ + H₂O₂ ⇌ [CrO(O₂)₂(OH)]⁻ + H₂O. Its record lists a doubt.", "ωB97M-V": 2.7, "PBE0-D3(BJ)": 2.5, "r²SCAN-D4": 4.0, "LC-ωPBE-D3(BJ)": 3.0, "CCSD(T)": 3.4}], "agreement": {"margin": 0.5, "all methods": {"on_each_member's_sign": {"agree": 2, "disagree": 0}, "on_each_pair's_order": {"agree": 1, "disagree": 0}}, "PBE0-D3(BJ) against ωB97M-V": {"on_each_member's_sign": {"agree": 2, "disagree": 0}, "on_each_pair's_order": {"agree": 1, "disagree": 0}, "mean_difference": -0.65, "mean_absolute_difference_as_percent_of_the_mean_size": 9.2, "mean_absolute_difference_in_changes_between_members_as_percent_of_their_mean_size": 6.3}, "r²SCAN-D4 against ωB97M-V": {"on_each_member's_sign": {"agree": 2, "disagree": 0}, "on_each_pair's_order": {"agree": 1, "disagree": 0}, "mean_difference": 1.45, "mean_absolute_difference_as_percent_of_the_mean_size": 20.4, "mean_absolute_difference_in_changes_between_members_as_percent_of_their_mean_size": 2.1}, "LC-ωPBE-D3(BJ) against ωB97M-V": {"on_each_member's_sign": {"agree": 2, "disagree": 0}, "on_each_pair's_order": {"agree": 1, "disagree": 0}, "mean_difference": 0.0, "mean_absolute_difference_as_percent_of_the_mean_size": 4.2, "mean_absolute_difference_in_changes_between_members_as_percent_of_their_mean_size": 4.2}, "CCSD(T) against ωB97M-V": {"on_each_member's_sign": {"agree": 2, "disagree": 0}, "on_each_pair's_order": {"agree": 1, "disagree": 0}, "mean_difference": -0.55, "mean_absolute_difference_as_percent_of_the_mean_size": 17.6, "mean_absolute_difference_in_changes_between_members_as_percent_of_their_mean_size": 17.6}}}, {"quantity": "the product's shortest bond from the centre to that ligand, in Å", "methods_and_checks": ["B3LYP-D4 in C-PCM water, with no outer waters. Each species' form was chosen by ωB97M-V, allowing for outer waters, and so needn't be its lowest without them, or in another method."], "members": [{"member": "fluoride, as HF", "note": "In [CrO₂F₂(OH)]⁻.", "B3LYP-D4": 1.832}, {"member": "peroxide, as H₂O₂", "note": "In [CrO(O₂)₂(OH)]⁻.", "B3LYP-D4": 1.826}]}]}